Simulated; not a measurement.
{"material": "amorphous Ge₁₃Te₆₉Se₁₈", "family": "selector and phase-change alloys", "design": {"base": "Te", "second": "Ge", "second_percent": 13, "third": "Se", "third_percent": 18, "fourth": null, "fourth_percent": 0}, "nominal_atomic_percent": {"Ge": 13.0, "Se": 18.0, "Te": 69.0}, "method": "One cell of this glass, which learned potentials quenched from the melt and DFT then relaxed. One cell's values scatter about the glass's. The melts were cooled under a load, which was chosen to bring six trial glasses near their measured densities. So fast a quench leaves more disorder than a real glass has, and the composition may really crystallise or unmix. VASP then calculated the cells in r²SCAN+rVV10 at one k-point, without spin. A cell counts as relaxed if no force is over 0.15 eV/Å. A learned potential proposes how the ions follow a strain or a field, and directions in which it slides are pinned. That can leave one cell's modulus a fifth too high. The moduli are Voigt's averages, an upper bound. Neighbours are counted within 0.4 Å of the sum of their covalent radii but not across four-membered rings, and their means are over the atoms. The mean bond length averages each kind of bond's median. The formation energy is from the elements' crystals and molecules, whose runs had their own cutoff and k-meshes, with no correction. The electrons' responses are plain r²SCAN's. The spectrum is of independent electrons on a finer mesh, with the empty bands raised by HSE06's shift. Tauc's line is fitted where α is 100,000 to 400,000 per cm. The index is at 1550 nm, from that spectrum alone. The index leaves out the defects' absorption, below the Tauc gap or under 0.25 eV in r²SCAN. A nearly gapless cell's index can be a fifth from the others'.", "check_against_measurements": {"summary": "Against measurements on chalcogenide films and glasses, this method's mean error, and its root-mean-square error in a change, were: density 3% low and 4% (32 cases, and 1 with no value); Young's modulus 14% low and 20% (32 cases); index 7% high and 11% (18 cases); dielectric constant κ 4% high and 24% (8 cases, and 2 with no value); Tauc gap 22% low and 29% (27 cases). Over amorphous materials of all sorts, they were 1% high and 2% for 50 bond lengths, and 1% high and 13% for 53 coordination numbers. Between like materials the Tauc gap did no better than predicting no change. There were too few cases to judge dielectric constant κ. No formation energy or thermal conductivity was compared.", "properties": {"density": {"bar": "met", "least_change_taken_as_resolved": "10%"}, "Young's modulus": {"bar": "missed, with an error in a change of 20%, against a bar of 13% and 44% for predicting no change", "least_change_taken_as_resolved": "22%"}, "refractive index": {"bar": "missed, with an error in a change of 11%, against a bar of 3.5% and 22% for predicting no change", "least_change_taken_as_resolved": "13%"}, "mean bond length": {"bar": "missed, with an error in a change of 2.7% among films, against a bar of 2% and 22% for predicting no change", "least_change_taken_as_resolved": "4%"}, "mean coordination number": {"bar": "missed, with an error in a change of 13% (15% among films), against a bar of 10% and 69% for predicting no change", "least_change_taken_as_resolved": "17%"}}, "failed": {"Tauc gap, between like materials": "an error in a change of 29%, against a bar of 9% and 24% for predicting no change"}}, "atoms_in_the_cell": {"Ge": 13, "Se": 18, "Te": 69}, "density_g_per_cm3": 5.417, "youngs_modulus_gpa": 22.229, "mean_coordination": 2.42, "mean_bond_length_angstrom": 2.692, "formation_energy_ev_per_atom": 0.039, "refractive_index": 4.498, "bulk_modulus_gpa": 15.984, "shear_modulus_gpa": 8.764, "hse06_gap_between_levels_at_gamma_ev": 0.344, "failures": ["It gave no response to a field. Its gap in r²SCAN is under 0.25 eV, which is too narrow for a finite field."], "structure_from_the_learned_potential": {"cubic_cell_side_angstrom": 15.031, "positions_angstrom": {"Ge": [[4.455, 12.345, 0.987], [1.414, 2.124, 13.334], [1.74, 13.058, 3.635], [9.333, 2.238, 12.459], [12.806, 4.405, 4.184], [12.383, 7.612, 9.293], [4.012, 9.329, 0.433], [13.653, 6.757, 1.752], [14.128, 3.045, 1.148], [11.196, 4.935, 8.109], [0.461, 5.559, 13.484], [0.286, 0.096, 1.071], [10.993, 5.386, 11.63]], "Se": [[10.851, 3.88, 13.489], [14.862, 5.075, 3.038], [7.869, 1.898, 14.269], [2.944, 2.56, 11.579], [14.889, 8.794, 2.043], [2.686, 11.218, 14.859], [11.427, 3.634, 10.076], [13.368, 5.855, 14.574], [10.087, 7.0, 8.732], [2.067, 0.148, 14.425], [5.285, 10.43, 2.171], [13.054, 2.85, 5.938], [1.71, 3.994, 14.826], [12.601, 7.187, 11.633], [0.632, 1.737, 2.678], [13.393, 0.672, 14.927], [0.008, 12.953, 1.993], [14.284, 2.342, 12.393]], "Te": [[8.767, 6.778, 11.758], [0.01, 10.239, 5.811], [5.175, 12.44, 5.445], [8.854, 0.904, 7.849], [0.678, 2.053, 8.191], [8.777, 12.949, 14.649], [10.028, 3.609, 6.211], [4.132, 4.612, 3.847], [2.022, 7.511, 7.055], [3.769, 14.293, 2.581], [4.97, 2.146, 13.158], [7.7, 13.399, 4.796], [7.888, 7.617, 3.363], [10.688, 12.708, 7.177], [2.671, 7.284, 1.287], [1.62, 11.266, 9.357], [3.701, 0.697, 5.851], [7.461, 4.813, 6.619], [3.725, 7.358, 3.913], [6.245, 0.242, 10.892], [8.285, 10.627, 3.885], [4.565, 13.149, 11.619], [12.076, 6.796, 5.006], [13.26, 11.279, 12.866], [11.498, 0.226, 9.247], [9.332, 0.455, 1.094], [5.994, 13.699, 14.427], [6.541, 1.913, 6.219], [7.792, 8.786, 0.23], [13.007, 13.844, 6.135], [9.308, 10.548, 12.914], [10.525, 15.025, 11.811], [6.266, 9.991, 6.215], [3.336, 1.373, 8.551], [7.515, 13.747, 8.854], [10.71, 13.586, 2.879], [7.183, 10.327, 10.889], [1.304, 7.692, 9.774], [3.331, 5.088, 7.361], [14.742, 13.314, 9.367], [8.422, 7.41, 6.061], [1.221, 3.723, 6.083], [0.053, 4.465, 11.137], [12.088, 0.682, 4.195], [6.271, 4.459, 12.309], [8.991, 10.247, 8.795], [5.489, 4.408, 1.469], [1.18, 14.331, 5.832], [11.866, 12.603, 0.317], [5.558, 6.916, 8.991], [11.432, 3.171, 2.375], [10.529, 10.352, 5.635], [11.063, 6.974, 2.374], [5.589, 8.57, 13.519], [3.908, 12.728, 8.866], [7.981, 4.032, 2.584], [13.605, 5.87, 7.725], [1.527, 7.87, 13.33], [11.137, 11.005, 10.738], [7.652, 1.394, 3.526], [14.441, 13.631, 12.074], [4.917, 9.766, 8.795], [11.291, 9.931, 1.069], [13.196, 9.97, 8.734], [13.133, 10.117, 3.385], [2.302, 10.584, 4.35], [3.678, 6.928, 11.066], [9.037, 6.405, 14.526], [7.84, 3.145, 10.454]]}}, "structure_relaxed_by_dft": {"cubic_cell_side_angstrom": 15.072, "positions_angstrom": {"Ge": [[4.352, 12.397, 1.099], [1.353, 2.233, 13.242], [1.55, 13.262, 3.724], [9.425, 2.273, 12.678], [13.046, 4.414, 4.254], [12.064, 7.492, 9.188], [4.038, 9.342, 0.412], [13.727, 6.863, 1.772], [14.108, 3.085, 1.023], [11.158, 4.573, 8.169], [0.502, 5.704, 13.466], [0.221, 0.195, 0.966], [10.895, 5.322, 11.708]], "Se": [[10.892, 3.975, 13.683], [15.012, 5.27, 3.068], [7.821, 1.864, 14.39], [2.925, 2.646, 11.448], [14.64, 9.103, 1.847], [2.674, 11.238, 14.906], [11.45, 3.463, 10.259], [13.459, 6.098, 14.585], [9.88, 6.532, 8.706], [1.876, 0.132, 14.225], [5.278, 10.463, 2.166], [13.401, 2.866, 5.999], [1.886, 4.15, 14.654], [12.406, 7.209, 11.547], [0.735, 1.892, 2.479], [13.298, 0.821, 15.001], [15.015, 13.108, 1.975], [14.293, 2.568, 12.304]], "Te": [[8.644, 6.714, 11.858], [0.088, 10.22, 5.863], [4.949, 12.375, 5.275], [9.292, 0.491, 8.112], [0.882, 2.246, 8.151], [8.557, 12.967, 14.968], [10.168, 3.205, 6.199], [4.496, 4.882, 4.204], [2.008, 7.598, 7.145], [3.683, 14.364, 2.68], [4.911, 2.044, 12.979], [7.624, 13.375, 5.061], [7.796, 7.682, 3.389], [10.395, 12.967, 6.363], [2.735, 7.352, 1.516], [1.579, 11.271, 9.37], [3.81, 1.623, 5.836], [7.523, 4.114, 6.581], [4.068, 7.629, 3.939], [6.363, 0.043, 11.058], [8.205, 10.683, 3.902], [4.546, 13.062, 11.636], [12.053, 6.692, 5.128], [13.081, 10.527, 12.523], [11.715, 15.054, 9.896], [9.385, 0.434, 0.948], [5.913, 13.785, 14.592], [6.897, 1.16, 6.403], [8.541, 9.405, 0.157], [13.408, 13.921, 6.298], [10.4, 11.051, 12.159], [10.383, 14.932, 12.287], [6.056, 10.022, 6.252], [3.568, 1.593, 8.705], [7.787, 13.366, 9.172], [10.981, 13.647, 2.855], [6.911, 10.353, 10.67], [0.914, 7.733, 9.698], [3.859, 5.549, 7.625], [14.696, 13.205, 9.741], [8.344, 7.019, 5.902], [1.791, 3.638, 5.886], [0.092, 4.711, 11.06], [12.469, 0.611, 4.197], [6.297, 4.463, 12.36], [8.726, 9.682, 8.726], [5.489, 4.242, 1.689], [1.094, 14.577, 5.943], [11.85, 12.586, 0.362], [5.717, 7.131, 9.112], [11.672, 3.117, 2.474], [10.361, 10.202, 5.68], [11.169, 6.892, 2.416], [5.555, 8.396, 13.656], [3.814, 12.864, 8.898], [8.06, 3.86, 2.583], [13.488, 5.702, 7.798], [1.306, 8.186, 13.422], [10.452, 11.888, 9.394], [7.906, 1.246, 3.471], [14.378, 12.934, 12.477], [4.668, 9.82, 8.74], [11.21, 9.932, 1.081], [12.613, 9.892, 8.39], [13.247, 10.136, 3.719], [2.249, 10.743, 4.243], [3.397, 7.901, 11.579], [9.188, 6.783, 14.598], [7.962, 3.117, 10.648]]}}, "run_times": ["melt and quench on a learned NEP in LAMMPS, and an anneal on PET-MAD-S 1.6, 6 runs (100 atoms): 685 to 1,204 s each on 4 vCPUs (AMD EPYC, Intel Xeon).", "r²SCAN+rVV10 relaxation in VASP, 6 runs (100 atoms): 1,206 to 2,623 s each on 16 vCPUs (AMD EPYC, Intel Xeon).", "r²SCAN response to a field in VASP, with no result, 2 runs: 129 to 11,090 s each on 16 vCPUs (AMD EPYC).", "r²SCAN+rVV10 elastic constants in VASP, 6 runs (100 atoms): 968 to 2,622 s each on 16 vCPUs (AMD EPYC).", "HSE06 levels in VASP, 4 runs (100 atoms): 187 to 294 s each on 16 vCPUs (AMD EPYC).", "r²SCAN optical spectrum in VASP, 4 runs (100 atoms): 517 to 1,164 s each on 16 vCPUs (AMD EPYC, Intel Xeon).", "r²SCAN response to a field in VASP, 2 runs (100 atoms): 2,505 to 5,045 s each on 16 vCPUs (AMD EPYC, Intel Xeon).", "r²SCAN+rVV10 force constants in VASP, 2 runs (100 atoms): 852 to 1,207 s each on 16 vCPUs (AMD EPYC)."]}